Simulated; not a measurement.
{"formula": "Ba14Rh3Au6", "space_group": "Cm", "property": "Bader charges", "method": {"name": "r²SCAN, with Bader's analysis of the density", "program": "our DFT code", "known_error": "In our tests on over 100 crystals, our DFT code's and VASP's mean charges of an element differed by 0.01 e in the median, and by about 0.3 e at most, in perchlorates, where our DFT code's match a calculation with all the electrons."}, "notes": ["Sites are numbered by element in the order of the structure's list, and are given only where an element's atoms differ by 0.05 e or more.", "A Bader charge is not an oxidation state: in a salt it's usually smaller, and in an alloy it also counts how the atoms share the space.", "Our own script averages the atoms' charges, and gives any maximum of the density on a bond between two like atoms of a non-metal or metalloid to those atoms.", "Electrons between the atoms, as in an electride, count as an atom's unless the density has a maximum there.", "The values leave out spin–orbit coupling."], "values": {"mean_charges_e": {"Ba": 1.03, "Rh": -1.76, "Au": -1.53}, "charges_of_unlike_sites_e": {"Ba1": 1.04, "Ba2": 1.07, "Ba3": 1.05, "Ba4": 1.02, "Ba5": 1.01, "Ba6": 1.02, "Ba7": 1.08, "Ba8": 0.99, "Ba9": 0.96, "Ba10": 1.09, "Rh1": -1.8, "Rh2": -1.64, "Rh3": -1.83, "Au1": -1.56, "Au2": -1.6, "Au3": -1.49, "Au4": -1.52}, "mean_basin_volumes_Å3": {"Ba": 34.4, "Rh": 41.4, "Au": 46.9}}, "structure": {"cell": {"a": 19.941, "b": 11.322, "c": 7.864, "beta": 90.47}, "sites": [["Ba", "2a", 0, 0, 0], ["Ba", "2a", 0.056, 0, 0.4906], ["Ba", "2a", 0.2007, 0, 0.9068], ["Ba", "2a", 0.4115, 0, 0.1158], ["Ba", "2a", 0.6475, 0, 0.6467], ["Ba", "2a", 0.8537, 0, 0.4181], ["Ba", "4b", 0.092, 0.3127, 0.1199], ["Ba", "4b", 0.2457, 0.1767, 0.4389], ["Ba", "4b", 0.3103, 0.3233, 0.9497], ["Ba", "4b", 0.463, 0.1921, 0.6483], ["Rh", "2a", 0.168, 0, 0.2607], ["Rh", "2a", 0.5281, 0, 0.8811], ["Rh", "2a", 0.8875, 0, 0.7703], ["Au", "2a", 0.3393, 0, 0.7106], ["Au", "2a", 0.716, 0, 0.2143], ["Au", "4b", 0.1217, 0.2173, 0.7276], ["Au", "4b", 0.4359, 0.2828, 0.2413]], "relaxed_in": "r²SCAN", "starting_structure": "a calculated one from the Alexandria database"}, "ground_state": {"method": "r²SCAN", "program": "our DFT code", "energy_above_hull_meV_per_atom": 26, "magnetic_order": "none"}, "run_times": {"this_property": ["Our DFT code, r²SCAN single point with Bader charges (23 atoms, 120 k-points): 2.3 min on 16 vCPUs (Intel Xeon)."]}}